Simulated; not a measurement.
{"property": "capture of carriers at a defect's level", "host": "bixbyite Y₂O₃", "formula": "Y2O3", "space_group": "Ia-3", "defect": "Mn on a site of Y", "symbol": "Mn_Y", "level": "(+1/0)", "lies_on": "site 1 of Y's 2 kinds (6 O at a mean 2.28 Å in the crystal)", "series": ["Capture at the levels of Mn_Y in bixbyite Y₂O₃", "Capture at the (+1/0) level of Mn_Y in bixbyite Y₂O₃, alone and with a neighbouring defect", "Capture at the (+1/0) level of defects on a site of Y in bixbyite Y₂O₃", "Capture at the (+1/0) level of Mn on a cation's site, in several hosts"], "method": "Every value is calculated by DFT, and not measured, in our plane-wave PAW DFT code. Each is under its method's name: the screened hybrid HSE06; DD-r²SCAN, which is r²SCAN with a share of 1/ε∞ = 0.267 of unscreened exact exchange; the middle-range hybrid HISS; or plain r²SCAN, whose gap is too narrow. The cell has 160 sites, on r²SCAN's lattice, with one mean-value k-point and smooth cutoffs centred on 510 eV (HSE06 and HISS) and 540 eV (DD-r²SCAN and r²SCAN). Each charge's start came from a search of many sites, shapes and spins in r²SCAN and HSE06. HSE06 relaxed those starts. To find two states that a downhill path joins, one charge's structure is then given the other charge and relaxed. Each method relaxed both states at those spins, and followed each along the line through the minima, with closed shells kept unpolarised. Lower electronic states were searched for at both minima's structures, and not at the other points. The points take a looser SCF tolerance than the default, which moved a test's energy by under 0.2 meV. Where the carrier leaves its orbital on the defect, the difference of the two curves is extended as a straight line. Levels have Kumagai and Oba's correction (Phys. Rev. B 89, 195205), and count from that method's own band edges. The ions beyond the cell are added, as a second vibration that a point charge displaces, to the relaxation energies, Huang–Rhys factors, light, barriers and cross-sections. Cross-sections follow Alkauskas, Yan and Van de Walle (Phys. Rev. B 90, 075202), on each method's anharmonic curves. All take HSE06's electron–phonon coupling with the bands within 26 meV of the edge, uncorrected for the cell's charge, and a point charge's Sommerfeld factor at HSE06's harmonic mean mass. That analysis is by our own code. There is no spin–orbit coupling, dispersion term, vibrational entropy or narrowing of the gap by vibrations.", "lab_check": {"result": "This kind missed most of the marks that were set before it was compared with measurements. Only its levels passed. The figures are HSE06's, mostly for Si, Ge and GaN, and no gate oxide or silicon nitride was checked.", "levels": "Passed in HSE06 and DD-r²SCAN, and missed in the other two. 55 of 57 were found, and missed by 0.13 eV on average (10% of the gap), and by up to 0.67. DD-r²SCAN's missed by 0.13, HISS's by 0.18 and r²SCAN's by 0.28. Differences within a host missed by 0.14 eV, which is 90% of their mean size, though those over 0.2 eV had the right sign in 93% of pairs. The only three in oxides (Ga₂O₃ and ZnO) were all about 0.4 eV too shallow (34 to 71% of their depth). HSE06's gaps of GaN and AlN are 8% too narrow, and the other hybrids' 5 to 16% too wide. Oxides' gaps may be further off.", "relaxation_energies": "Missed. 20 were too large by 0.17 eV on average (53% of the measured mean), as an offset and not a factor, and the other hybrids' were larger still. In GaN about 0.07 eV of that comes from how the measured ones are defined. Changes within a host were good to 28%, and those over 0.1 eV had the right sign in 96% of pairs. Ten phonon energies were 37% too low, largely as they leave out the ions beyond the cell.", "light": "Missed. All 16 energies were too low, by 0.45 eV on average (17%; DD-r²SCAN's missed by 12% and HISS's by 11%) and by up to 1.3 in ZnO, though changes over 0.2 eV within a host all had the right sign. Ten widths in GaN were within 11% on average, but their order was unreliable.", "cross_sections": "Missed badly. 30 of 44 got a value. The 16 that release under three times their relaxation energy were off by a median factor of 10, and by up to 10⁵. The other 14 were off by a median factor of about 6,000, and by up to 10¹⁰ or more, nearly all too low, as were all 7 at attractive centres.", "barriers": "Missed. The cross-sections' own had a value for only 11, which missed by 0.02 eV on average, or as much as their size. Of the 16 classical barriers on the curves, 8 were under 0.1 eV, and the rest were 0.12 to 2.3 eV. So a high barrier or a small cross-section here doesn't show that the real capture is slow."}, "known_error": "A random sample, of 69 levels of 25 defects, was repeated in HSE06 in a cell about twice as large, at one k-point. In gaps over 2 eV the levels moved by 0.3% of the gap on average, the relaxation energies by 1.5% of their mean and the barriers by 5% of theirs. In narrower gaps those were 1.3%, 7% and 27%, the last mostly in a few cases. Cross-sections typically moved under twofold, but at worst by over 10⁵ (in Ge). By the later, fuller set of those repeats, about one in nine distances between the minima, and one in seven Huang–Rhys factors, moved by 10% or more. Searching 26 crossings in all coordinates changed their barriers by about 20% of their mean, and lowered 5 by over 0.1 eV. In a small cell, VASP's HSE06 repeated 172 sums of the two relaxation energies to 0.3% of their mean in the wider gaps, and to 0.5% in the narrower. In one more it ended in another electronic state, and was 55% higher. A barrier that rests on an extended curve is rough. Searching 47 defects again, with three times the random moves, found a state that was over 0.1 eV lower at 5 of their 154 stable charges (3%), all in oxides.", "definitions": "Q is the mass-weighted distance along the straight line from the higher charge's minimum (x = 0) to the lower's (x = 1). A charge's relaxation energy is its energy at the other's structure above its own minimum. Its phonon energy is from the cell's curvature along Q about that minimum, and its Huang–Rhys factor counts the phonons in its relaxation. A barrier on the curves is the least classical energy at which the two states meet, with the carrier at its band's edge. Tunnelling or a crossing off the line can make a real activation energy far lower, and a repulsive centre's field adds to it. Marcus's is (released − λ)²/4λ, for the mean relaxation energy λ, where the two are within twofold. A capture is inverted if it releases more than the final charge's relaxation energy. Light's energies are vertical ones, between the level and that band's edge. They're given where they lie in the gap and both charges keep the carrier on the defect, and don't show that it glows. A width is at half height, for a Gaussian. It takes one vibration along the line for all those in the cell, and so is narrower than they would give wherever soft and stiff ones both take part. A cross-section is for direct capture by many phonons alone, into one final structure, and is the coefficient over √(3kT/m), with the density-of-states mass. It leaves out capture through excited or hydrogen-like states, other vibrations, Auger capture and light, so a real one can be far larger. The carrier is taken to be in its band, though many oxides trap holes by themselves. A host's atom between the sites, with an empty site beside it, has sometimes just swung aside by about 1 Å, with its bonds whole. A small v is a vacancy.", "notes_with_values_in_HSE06_unless_they_name_another_method": ["In this host HSE06 traps a hole with no defect, about 0.13 eV from its band's edge. So a defect binds one only by as much as its level is deeper than that.", "Some of these results are doubtful; see the notes after them."], "band_gap_eV": {"HSE06": 5.66, "DD-r²SCAN": 6.82, "HISS": 6.42, "r²SCAN": 4.67}, "level_above_valence_band_eV": {"HSE06": 1.92, "DD-r²SCAN": 2.37, "HISS": 2.11, "r²SCAN": 1.8}, "distance_between_the_minima_u½Å": {"HSE06": 3.06, "DD-r²SCAN": 2.99, "HISS": 3.07, "r²SCAN": 2.93}, "longest_move_of_an_atom_Å": {"HSE06": 0.4, "DD-r²SCAN": 0.4, "HISS": 0.41, "r²SCAN": 0.39}, "part_of_each_relaxation_energy_from_ions_beyond_the_cell_eV": 0.29, "states": [{"charge": 1, "net_spin_μB": 3, "structure_in_HSE06": "One Mn lies on a 6-fold site of Y, with 6 O at 1.99 Å.", "relaxation_energy_eV": {"HSE06": 1.48, "DD-r²SCAN": 1.5, "HISS": 1.55, "r²SCAN": 1.43}, "phonon_energy_meV": {"HSE06": 41, "DD-r²SCAN": 42, "HISS": 42, "r²SCAN": 41}, "Huang_Rhys_factor": {"HSE06": 33.0, "DD-r²SCAN": 33.0, "HISS": 34.0, "r²SCAN": 32.0}}, {"charge": 0, "net_spin_μB": 4, "structure_in_HSE06": "One Mn lies on a 6-fold site of Y, with 6 O at 2.02 to 2.38 Å.", "relaxation_energy_eV": {"HSE06": 1.66, "DD-r²SCAN": 1.72, "HISS": 1.79, "r²SCAN": 1.51}, "phonon_energy_meV": {"HSE06": 31, "DD-r²SCAN": 32, "HISS": 32, "r²SCAN": 31}, "Huang_Rhys_factor": {"HSE06": 48.0, "DD-r²SCAN": 48.0, "HISS": 51.0, "r²SCAN": 43.0}}], "electron_capture": {"reaction": "Mn_Y(+1) + e⁻ → Mn_Y(0)", "centre": "attractive", "energy_released_eV": {"HSE06": 3.74, "DD-r²SCAN": 4.44, "HISS": 4.31, "r²SCAN": 2.87}, "barrier_rests_on_an_extended_curve_in": "HSE06, DD-r²SCAN, HISS and r²SCAN", "Marcus's_barrier_eV": {"HSE06": 0.75, "DD-r²SCAN": 1.25, "HISS": 1.04, "r²SCAN": 0.33}, "emitted_light_eV": {"HSE06": 2.08, "DD-r²SCAN": 2.73, "HISS": 2.52, "r²SCAN": 1.36}, "its_width_at_0_K_eV": {"HSE06": 0.59, "HISS": 0.69, "r²SCAN": 0.56}, "absorbed_light_that_frees_the_carrier_eV": {"HSE06": 5.22, "DD-r²SCAN": 5.94, "HISS": 5.86, "r²SCAN": 4.29}, "doubts_on_the_cross_section": "With the coupling at Mn_Y(+1) instead, HSE06 gives 5e-23 cm². An attractive centre often captures much faster through its hydrogen-like states.", "direct_multiphonon_cross_section_at_300_K_cm²": {"HSE06": 2.5e-21, "DD-r²SCAN": "under 1e-24", "HISS": 2.1e-22, "r²SCAN": 4.4e-17}, "in_HSE06": {"coupling_eV_per_u½Å": 0.077, "coupling_taken_at": "Mn_Y(0)", "Sommerfeld_factor_at_300_K": 9.2, "coefficient_at_300_K_cm³_per_s": 4.1e-14, "cross_section_cm²": {"150 K": 3.4e-22, "450 K": 3e-20}, "its_activation_energy_near_300_K_eV": 0.13}}, "hole_capture": {"reaction": "Mn_Y(0) + h⁺ → Mn_Y(+1)", "centre": "neutral", "energy_released_eV": {"HSE06": 1.92, "DD-r²SCAN": 2.37, "HISS": 2.11, "r²SCAN": 1.8}, "barrier_rests_on_an_extended_curve_in": "r²SCAN", "barrier_on_the_curves_eV": {"HSE06": 0.05, "HISS": 0.07, "r²SCAN": 0.03}, "Marcus's_barrier_eV": {"HSE06": 0.02, "DD-r²SCAN": 0.09, "HISS": 0.03, "r²SCAN": 0.02}, "emitted_light_eV": {"HSE06": 0.44, "DD-r²SCAN": 0.88, "HISS": 0.56, "r²SCAN": 0.38}, "its_width_at_0_K_eV": {"DD-r²SCAN": 0.52}, "absorbed_light_that_frees_the_carrier_eV": {"HSE06": 3.58, "DD-r²SCAN": 4.09, "HISS": 3.91, "r²SCAN": 3.31}, "doubts_on_the_cross_section": "The coupling is that of one of several orbitals of nearly the same energy, so the carrier's own may differ.", "direct_multiphonon_cross_section_at_300_K_cm²": {"HSE06": 1.6e-16, "DD-r²SCAN": 4.4e-18, "HISS": 8e-17, "r²SCAN": 2.1e-16}, "its_range_among_the_hybrids_in_decades": 1.6, "in_HSE06": {"coupling_eV_per_u½Å": 0.0032, "coupling_taken_at": "Mn_Y(+1)", "Sommerfeld_factor_at_300_K": 1.0, "coefficient_at_300_K_cm³_per_s": 1.1e-09, "cross_section_cm²": {"150 K": 1.6e-16, "450 K": 1.7e-16}, "its_activation_energy_near_300_K_eV": 0.0}}, "agreement_between_methods": {"the_level_lies": {"in the gap's lower half": "HSE06, DD-r²SCAN, HISS and r²SCAN"}, "the_lower_barrier_on_the_curves_is": {"the hole's": "HSE06, DD-r²SCAN, HISS and r²SCAN"}, "the_electron's_capture_is": {"inverted": "HSE06, DD-r²SCAN, HISS and r²SCAN"}, "the_hole's_capture_is": {"inverted": "HSE06, DD-r²SCAN, HISS and r²SCAN"}, "range_of_λ_among_the_hybrids_as_percent_of_its_mean": 6}, "atoms_in_HSE06": {"orbital_that_takes_the_carrier": "By Löwdin's projections at x = 0.5 and one k-point, which can make like atoms differ, it has 40% on Mn1 (mostly d), 18% on O2 (mostly p) and 17% on O4 (mostly p), and 0% on the half of the atoms that is furthest from the defect.", "bonds_and_near_distances_that_change_most_Å_from_+1_to_0": ["O2–Mn1 1.991 → 2.381", "O4–Mn1 1.991 → 2.381", "Y2–O2 2.365 → 2.203", "Y1–O4 2.365 → 2.203", "Y4–O2 2.340 → 2.191", "Y3–O4 2.339 → 2.191"], "columns": "atom | place at x = 0, in Å from the defect's middle | move to x = 1, in Å | moments at x = 0 and 1, in μB | Bader charges likewise", "nearest_atoms": ["Mn1 | 0.00 0.00 0.00 | 0.00 0.00 0.00 | 3.05 3.79 | 2.04 1.85", "O1 | 0.82 -1.30 1.26 | 0.05 -0.04 -0.03 | -0.01 0.01 | -1.35 -1.41", "O2 | -1.26 0.82 1.30 | -0.18 0.26 0.25 | -0.01 0.06 | -1.35 -1.46", "O3 | -1.30 -1.26 -0.82 | 0.00 -0.03 -0.04 | -0.01 0.01 | -1.35 -1.41", "O4 | 1.26 -0.82 -1.30 | 0.18 -0.26 -0.25 | -0.01 0.06 | -1.35 -1.46", "O5 | 1.30 1.26 0.82 | 0.00 0.03 0.04 | -0.01 0.01 | -1.35 -1.41", "O6 | -0.82 1.30 -1.26 | -0.05 0.04 0.03 | -0.01 0.01 | -1.35 -1.41", "Y1 | 0.03 -2.61 -2.24 | 0.03 -0.03 -0.03 | 0.01 0.01 | 2.23 2.23", "Y2 | -0.03 2.61 2.24 | -0.03 0.02 0.03 | 0.01 0.01 | 2.23 2.23", "Y3 | 2.98 0.04 -2.63 | 0.03 -0.04 -0.02 | 0.00 0.01 | 2.23 2.23", "Y4 | -2.98 -0.04 2.63 | -0.03 0.04 0.02 | 0.00 0.01 | 2.23 2.23", "O7 | -4.18 1.49 1.38 | -0.11 0.00 0.00 | 0.00 0.00 | -1.49 -1.49"]}, "curves_in_HSE06": {"columns": "x | Q in u½Å | the cell's energy in eV above its own minimum, of Mn_Y(+1) | of Mn_Y(0). Brackets mark a point that the curve leaves out, as one charge's electrons are changing their state there or before it, and a dash one that wasn't obtained.", "points": ["-0.92 | -2.81 | 2.661 | –", "-0.72 | -2.21 | 1.451 | –", "-0.51 | -1.57 | 0.643 | –", "-0.30 | -0.92 | 0.196 | (2.012)", "0.00 | 0.00 | 0.000 | 1.370", "0.25 | 0.76 | 0.101 | 0.720", "0.50 | 1.53 | 0.362 | 0.300", "0.75 | 2.29 | 0.735 | 0.071", "1.00 | 3.06 | 1.184 | 0.000", "1.35 | 4.12 | 1.874 | 0.121", "1.78 | 5.45 | (2.517) | 0.570", "2.26 | 6.91 | – | 1.363", "2.81 | 8.59 | – | 2.555"]}, "repeats": {"HSE06_in_80_sites_at_one_k_point": {"level_above_valence_band_eV": 1.91, "distance_u½Å": 2.83, "relaxation_energies_eV": [1.46, 1.65], "barriers_eV": {"hole": 0.05}}}, "host_crystal": {"primitive_cell_Å": ["5.3045 5.3045 5.3045", "5.3045 -5.3045 -5.3045", "-5.3045 5.3045 -5.3045"], "supercell_matrix": [[-1, 1, 0], [0, -1, 1], [1, 2, 1]], "nearest_image_Å": 15, "means_over_directions_in_r²SCAN": {"optical_permittivity": 3.75, "static_permittivity": 12.8, "mean_longitudinal_optical_phonon_meV": 74}, "masses_of_one_band_and_valley_in_HSE06": {"electron": {"density_of_states": 0.52, "harmonic_mean": 0.52}, "hole": {"density_of_states": 2.9, "harmonic_mean": 2.5}}}, "notes_on_the_results": {"notes_with_values_in_HSE06_unless_they_name_another_method": ["In DD-r²SCAN the carrier changes its orbital on the defect between the minima. The curves keep to one orbital, so barriers beyond that change are less sure."]}, "run_times": ["HSE06 relaxation and search for lower electronic states in our DFT code, 3 runs (160 atoms): 36 to 42 s each on one H100.", "HSE06 in our DFT code: both charges' relaxations, the points of both curves, and the searches for lower electronic states, 2 runs (80 to 160 atoms): 110 to 305 s each on one H100.", "HSE06 relaxation of the perfect supercell, and band edges in the primitive cell, in our DFT code, 2 runs (80 to 160 atoms): 16 to 20 s each on one H200.", "HSE06 electron–phonon couplings with the band edges in our DFT code (160 atoms): 376 s on one H100.", "DD-r²SCAN in our DFT code: both charges' relaxations, the points of both curves, and the searches for lower electronic states (160 atoms): 418 s on one H100.", "DD-r²SCAN relaxation of the perfect supercell, and band edges in the primitive cell, in our DFT code (160 atoms): 20 s on one H200.", "HISS in our DFT code: both charges' relaxations, the points of both curves, and the searches for lower electronic states (160 atoms): 360 s on one H100.", "HISS relaxation of the perfect supercell, and band edges in the primitive cell, in our DFT code (160 atoms): 37 s on one H200.", "r²SCAN in our DFT code: both charges' relaxations, the points of both curves, and the searches for lower electronic states (160 atoms): 1,945 s on 32 vCPUs (AMD EPYC 9755).", "r²SCAN relaxation of the perfect supercell, and band edges in the primitive cell, in our DFT code (160 atoms): 18 s on 32 vCPUs (AMD EPYC)."]}